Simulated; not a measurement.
{"formula": "Na2CuP2O7", "space_group": "C2/c", "property": "band gap", "method": {"name": "HSE06, without phonons or spin–orbit coupling", "program": "dft", "known_error": "In our tests on nine magnetic oxides of copper, HSE06's gap was always wider than the measured one, by 1.4 eV on average."}, "notes": ["HSE06's band edges were sought on its k-mesh, at points where the ground state's bands lie at or near their edges, and where its own levels pointed to a narrower gap. So a place that symmetry doesn't fix is usually taken from those bands, and is only rough.", "Excitations within a partly filled d shell can absorb light far below this gap.", "Coordinates of k are in the reciprocal axes of the conventional cell.", "The remaining notes are on the crystal's structure and ground state.", "r²SCAN can choose the wrong magnetic order, or give one to a crystal that really has none."], "values": {"band_gap_eV": 4.32, "gap_type": "indirect, but nearly direct", "valence_top_at": "near k = (0.14, 0.2, 0.13)", "conduction_bottom_at": "zone-boundary point k = (1, 0, −0.5)", "least_direct_gap_eV": 4.33, "least_direct_gap_at": "near k = (0.27, 0.22, 0.11)", "sizes_of_the_largest_moments_within_atomic_spheres_μB": {"Cu": 0.77}}, "structure": {"cell": {"a": 14.594, "b": 5.749, "c": 7.984, "beta": 114.61}, "sites": [["Na", "8f", 0.2289, 0.1397, 0.2984], ["Cu", "4a", 0, 0, 0], ["P", "8f", 0.1052, 0.342, 0.8443], ["O", "4e", 0, 0.5179, 0.25], ["O", "8f", 0.1015, 0.2159, 0.0101], ["O", "8f", 0.1086, 0.1687, 0.6996], ["O", "8f", 0.1892, 0.4848, 0.3985]], "relaxed_in": "r²SCAN", "starting_structure": "a measured one from the Crystallography Open Database"}, "ground_state": {"method": "r²SCAN", "program": "dft", "energy_above_hull_meV_per_atom": 0, "band_gap_eV": 1.99, "magnetic_order": "antiferromagnetic"}, "run_times": {"this_property": ["HSE06 single point with band energies (24 atoms, 30 k-points, bands at 6 k-points, spin-polarised): 88 s on 16 vCPUs (AMD EPYC)."]}}